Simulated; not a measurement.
{"formula": "Ag2BeSnS4", "space_group": "I-4", "property": "Seebeck coefficient against doping and temperature", "of": {"carriers": "electrons"}, "method": {"name": "Boltzmann equation at a constant relaxation time, on r²SCAN's bands with spin–orbit coupling", "program": "The DFT code and BoltzTraP2 26.3.1"}, "notes": ["BoltzTraP2 interpolated the bands from 301 k-points that symmetry leaves distinct, and misses further points near the edges by about 2 meV.", "Each mass is that of one parabolic band with as many electrons and the same conductivity or Seebeck coefficient.", "The values without an axis are for grains of all orientations side by side.", "While one sign of carrier conducts, the coefficient depends on how the relaxation time changes with energy, and not on its length. The second set of values has scattering in proportion to the density of states, which in doped crystals missed measurements by more, nearly always falling short, and sometimes had the wrong sign.", "Doping only moves the Fermi level in the static crystal's bands, which is crude at 10²¹ per cm³. Phonon drag and polarons are left out, and whether the crystal can be so doped or so heated isn't calculated.", "The remaining notes are on the crystal's structure and ground state.", "r²SCAN puts Cu's and Ag's filled d levels too high, so such a compound's gap is typically 0.6 to 1.1 eV too narrow, and can close."], "caution": "Some of these results are doubtful; see the notes after them.", "values": {"net_doping_per_cm3": [1e+18, 1e+19, 1e+20, 1e+21], "seebeck_coefficient_microvolt_per_K": {"300 K": [-300, -127, -35, null], "600 K": [-394, -206, -73, null], "900 K": [-456, -264, -116, null]}, "seebeck_coefficient_with_scattering_by_density_of_states_microvolt_per_K": {"300 K": [-246, -84, -8, null], "600 K": [-334, -149, -20, null], "900 K": [-387, -195, -39, null]}, "seebeck_coefficient_by_axis_microvolt_per_K": {"a": {"300 K": [-300, -127, -36, null], "600 K": [-394, -206, -74, null], "900 K": [-457, -265, -118, null]}, "c": {"300 K": [-300, -126, -35, null], "600 K": [-393, -205, -72, null], "900 K": [-455, -263, -113, null]}}, "conductivity_over_relaxation_time_1e18_per_ohm_m_s": {"300 K": [0.12, 1.1, 8.3, null], "600 K": [0.11, 1.0, 7.9, null], "900 K": [0.094, 0.91, 7.1, null]}, "conductivity_over_relaxation_time_by_axis_1e18_per_ohm_m_s": {"a": {"300 K": [0.12, 1.1, 8.1, null], "600 K": [0.11, 1.0, 7.8, null], "900 K": [0.093, 0.9, 7.0, null]}, "c": {"300 K": [0.12, 1.2, 8.5, null], "600 K": [0.11, 1.1, 8.1, null], "900 K": [0.098, 0.95, 7.3, null]}}, "undoped_seebeck_coefficient_microvolt_per_K": {"900 K": -579}, "undoped_seebeck_coefficient_with_scattering_by_density_of_states_microvolt_per_K": {"900 K": -735}, "undoped_seebeck_coefficient_by_axis_microvolt_per_K": {"a": {"900 K": -549}, "c": {"900 K": -639}}, "undoped_conductivity_over_relaxation_time_1e18_per_ohm_m_s": {"900 K": 0.0018}, "undoped_conductivity_over_relaxation_time_by_axis_1e18_per_ohm_m_s": {"a": {"900 K": 0.0018}, "c": {"900 K": 0.0018}}, "undoped_carriers_of_each_sign_per_cm3": {"900 K": 1.7e+16}, "fermi_level_above_the_conduction_band_bottom_eV": {"300 K": [-0.02, 0.06, 0.29, null], "600 K": [-0.11, 0.03, 0.27, null], "900 K": [-0.22, -0.03, 0.24, null]}, "conductivity_mass_in_electron_masses": {"300 K": [0.24, 0.25, 0.34, null], "600 K": [0.26, 0.27, 0.36, null], "900 K": [0.3, 0.31, 0.4, null]}, "seebeck_mass_in_electron_masses": {"300 K": [0.22, 0.22, 0.25, null], "600 K": [0.23, 0.23, 0.27, null], "900 K": [0.25, 0.25, 0.31, null]}, "highest_power_factor_over_relaxation_time_1e10_W_per_m_K2_s": {"300 K": 1.8, "600 K": 7.0, "900 K": 13}, "doping_at_that_power_factor_per_cm3": {"300 K": 9e+18, "600 K": 4e+20, "900 K": 5e+20}, "seebeck_coefficient_at_that_power_factor_microvolt_per_K": {"300 K": -134, "600 K": -60, "900 K": -80}, "with_a_coefficient_of_at_least_100_microvolt_per_K": {"highest_power_factor_over_relaxation_time_1e10_W_per_m_K2_s": {"600 K": 4.9, "900 K": 10}, "doping_at_that_power_factor_per_cm3": {"600 K": 3e+19, "900 K": 2e+20}, "seebeck_coefficient_at_that_power_factor_microvolt_per_K": {"600 K": -136, "900 K": -101}}, "gap_of_these_bands_eV": 1.4}, "structure": {"cell": {"a": 5.734, "c": 10.32}, "sites": [["Ag", "2a", 0, 0, 0], ["Ag", "2c", 0, 0.5, 0.25], ["Be", "2b", 0, 0, 0.5], ["Sn", "2d", 0, 0.5, 0.75], ["S", "8g", 0.2079, 0.2273, 0.6133]], "relaxed_in": "r²SCAN", "starting_structure": "a calculated one from the Alexandria database"}, "ground_state": {"method": "r²SCAN", "program": "dft", "energy_above_hull_meV_per_atom": 2, "magnetic_order": "none"}, "notes_on_the_results": {"notes": ["The bands have a gap of 1.40 eV, against a gap of 1.41 eV without spin–orbit coupling.", "Within 0.3 eV of their bottom, the conduction bands have minima at Γ (one valley).", "The undoped values hang on the gap, and the coefficient above all on the assumption that electrons and holes have the same relaxation time. At 900 K they hold only for a perfect crystal, since a real one's defects can outnumber so few carriers. At 900 K the coefficient can be tens of μV/K off, since the sums count no state over 18 kT from the Fermi level. At 300 and 600 K the gap is too wide for the sums to give them.", "A null Seebeck coefficient at one doping is where the Fermi level would lie over 0.5 eV beyond the gap, which wasn't calculated.", "The highest power factor is sought among the dopings of 10¹⁷ to 10²¹ per cm³ that give the coefficient the carriers' own sign, and leave the Fermi level within 0.5 eV of the gap. At 600 and 900 K it is still rising at one of those limits. At 600 and 900 K its coefficient is under 100 μV/K in size, so the carriers' own conduction of heat would leave a poor thermoelectric."], "on_the_method": {"known_error": "In our only tests with gaps over 1 eV in r²SCAN, on three oxides and TiCoSb, whose gaps reach 2.2 eV, it fell short of all 14 measured coefficients, typically by a third."}}, "run_times": {"this_property": ["r²SCAN+SOC single point with band energies, 3 runs (8 atoms, 4×4×4 k-mesh): from 15 s (bands at 39 k-points) to 30 s (bands at 155 k-points) on 16 vCPUs (AMD EPYC), summing to 72 s.", "BoltzTraP2, band interpolation and Boltzmann transport (8 atoms, 12 bands, 301 irreducible k-points): 5 s on 4 vCPUs (AMD EPYC).", "BoltzTraP2, band interpolation and search for valleys (8 atoms, 12 bands, 301 irreducible k-points): 3 s on 4 vCPUs (AMD EPYC).", "Together these used 20 vCPU-minutes."]}}